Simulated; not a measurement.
{"formula": "Pt4Zn", "space_group": "I4/m", "property": "electric field gradients and quadrupole couplings", "method": {"name": "r²SCAN", "program": "dft", "known_error": "These runs use's own PAW data, which differ from the ground state's."}, "notes": ["The gradients are for atoms at rest. Vzz is the tensor's principal value of largest size. A coupling is the size of eQVzz/h, for the isotope's tabulated quadrupole moment Q (Stone, IAEA, INDC(NDS)-0833, 2021).", "Spin–orbit coupling is left out, which can move the gradients at and beside Pt. In our tests it moved some heavy elements' by next to nothing, and Bi's in Bi₂Se₃ by over half.", "We haven't compared a gradient at Pt with measurement, so the known error doesn't cover it."], "caution": "Some of these results are doubtful; see the notes after them.", "structure": {"cell": {"a": 6.163, "c": 3.939}, "sites": [["Pt", "8h", 0.1993, 0.3932, 0], ["Zn", "2a", 0, 0, 0]], "relaxed_in": "r²SCAN", "starting_structure": "a calculated one from the Alexandria database"}, "values": {"sites": {"Pt": {"Vzz_1e21_V_per_m2": -4.11, "asymmetry": 0.06, "Vzz_axis": "at right angles to c"}, "Zn": {"Vzz_1e21_V_per_m2": 0.74, "asymmetry": 0.0, "isotope": "67Zn", "quadrupole_coupling_size_MHz": 2.19, "highest_NQR_line_MHz": 0.656}}}, "ground_state": {"method": "r²SCAN", "program": "dft", "energy_above_hull_meV_per_atom": 49, "magnetic_order": "none"}, "notes_on_the_results": {"notes": ["Among the atoms of Pt, Vzz lies along 2 different directions.", "By Löwdin's projections in the DFT code, Pt's d orbitals hold 9.08 electrons, and dxy + dx²−y² − (dxz + dyz)/2 − dz² is −0.03, with z along the axis of Vzz. These counts move charge from anions to cations, so they compare only between sites with like neighbours, and to about 0.03 electron. A positive imbalance makes Vzz more positive, but uneven p orbitals, which aren't counted, often outweigh it.", "The gradient at Pt is what is left of large parts that cancel.", "At Zn, a coarser mesh of k-points may change the gradient by up to a quarter, or by 0.04 × 10²¹ V/m² where it is small."]}, "run_times": {"this_property": ["r²SCAN single point with electric field gradients (5 atoms, 5,324 k-points): 2.0 min on 4 vCPUs (Intel Xeon).", "r²SCAN single point with electric field gradients on a coarser k-mesh as a check (5 atoms, 2,592 k-points): 25 s on 4 vCPUs (Intel Xeon).", "r²SCAN single point (5 atoms, 1,215 k-points): 18 s on 4 vCPUs (AMD EPYC).", "Together these used 11 vCPU-minutes."]}}